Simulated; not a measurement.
{"formula": "V2Mn21C6", "space_group": "P1", "property": "Bader charges", "method": {"name": "r²SCAN, with Bader's analysis of the density", "program": "our DFT code", "known_error": "In our tests on over 100 crystals, our DFT code's and VASP's mean charges of an element differed by 0.01 e in the median, and by about 0.3 e at most, in perchlorates, where our DFT code's match a calculation with all the electrons."}, "notes": ["Sites are numbered by element in the order of the structure's list, and are given only where an element's atoms differ by 0.05 e or more.", "A Bader charge is not an oxidation state: in a salt it's usually smaller, and in an alloy it also counts how the atoms share the space.", "Our own script averages the atoms' charges, and gives any maximum of the density on a bond between two like atoms of a non-metal or metalloid to those atoms.", "Electrons between the atoms, as in an electride, count as an atom's unless the density has a maximum there.", "The remaining notes are on the crystal's structure and ground state.", "The crystal's structure is within 0.1 Å of space group C2/m.", "A non-collinear magnetic order, of which none was calculated, may be lower.", "r²SCAN can give a metal moments that are too large, or that the real one lacks, and can choose the wrong order.", "r²SCAN's large moments on Mn made several metals' volumes over 5% too large in our tests."], "caution": "The crystal's structure or ground state is in some doubt; see the notes after the results.", "values": {"mean_charges_e": {"V": 0.86, "Mn": 0.35, "C": -1.52}, "charges_of_unlike_sites_e": {"Mn1": 0.36, "Mn2": 0.36, "Mn3": 0.34, "Mn4": 0.34, "Mn5": 0.24, "Mn6": 0.26, "Mn7": 0.35, "Mn8": 0.36, "Mn9": 0.36, "Mn10": 0.36, "Mn11": 0.29, "Mn12": 0.34, "Mn13": 0.48, "Mn14": 0.46, "Mn15": 0.34, "Mn16": 0.35, "Mn17": 0.49, "Mn18": 0.46, "Mn19": 0.17, "Mn20": 0.35, "Mn21": 0.36}, "mean_basin_volumes_Å3": {"V": 10.9, "Mn": 10.8, "C": 9.8}}, "structure": {"cell": {"a": 7.541, "b": 7.549, "c": 7.573, "alpha": 60.39, "beta": 60.58, "gamma": 60.16}, "sites": [["V", "1a", 0, 0, 0], ["V", "1a", 0.4912, 0.5051, 0.4845], ["Mn", "1a", 0.0925, 0.6392, 0.6331], ["Mn", "1a", 0.2335, 0.2646, 0.5829], ["Mn", "1a", 0.2341, 0.6086, 0.234], ["Mn", "1a", 0.2409, 0.9176, 0.5954], ["Mn", "1a", 0.2452, 0.2502, 0.2507], ["Mn", "1a", 0.25, 0.5803, 0.9023], ["Mn", "1a", 0.2524, 0.2404, 0.9095], ["Mn", "1a", 0.2544, 0.9021, 0.2558], ["Mn", "1a", 0.3975, 0.8688, 0.8578], ["Mn", "1a", 0.5808, 0.2631, 0.2395], ["Mn", "1a", 0.5897, 0.257, 0.9008], ["Mn", "1a", 0.5906, 0.915, 0.2469], ["Mn", "1a", 0.6265, 0.6323, 0.625], ["Mn", "1a", 0.6272, 0.1074, 0.6269], ["Mn", "1a", 0.63, 0.6383, 0.0912], ["Mn", "1a", 0.8596, 0.8665, 0.3991], ["Mn", "1a", 0.8608, 0.8716, 0.8647], ["Mn", "1a", 0.8618, 0.4006, 0.8626], ["Mn", "1a", 0.9054, 0.2508, 0.5817], ["Mn", "1a", 0.9055, 0.5828, 0.2431], ["Mn", "1a", 0.9067, 0.2429, 0.2482], ["C", "1a", 0.5232, 0.9794, 0.5225], ["C", "1a", 0.5237, 0.5388, 0.966], ["C", "1a", 0.5255, 0.9695, 0.9653], ["C", "1a", 0.963, 0.5326, 0.5275], ["C", "1a", 0.9647, 0.976, 0.523], ["C", "1a", 0.9673, 0.5257, 0.9668]], "relaxed_in": "r²SCAN", "starting_structure": "a calculated one from the Alexandria database"}, "ground_state": {"method": "r²SCAN", "program": "our DFT code", "energy_above_hull_meV_per_atom": 119, "magnetic_order": "ferrimagnetic", "kind_of_order_is_decided_in_this_method": false}, "notes_on_the_results": {"notes": ["The remaining notes are on the crystal's structure and ground state.", "The crystal's relaxation began in space group Fm-3m with 29 atoms in the primitive cell, and didn't keep that symmetry.", "The magnetic order is undecided, since the lowest states are too close to rank with confidence."]}, "run_times": {"this_property": ["Our DFT code, r²SCAN single point with Bader charges (29 atoms, 7×7×7 k-mesh, spin-polarised): 18 min on 16 vCPUs (Intel Xeon)."]}}